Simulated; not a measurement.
{"formula": "Ra2MnThO6", "space_group": "Fm-3m", "property": "altermagnetism and spin splitting", "method": {"name": "r²SCAN+U (U = 1.7 eV on Mn)", "program": "dft", "known_error": "Its classing of a given order agreed with a second analysis for all 137 antiferromagnets in our tests, so it is as sure as the calculated order and structure."}, "notes": ["In the calculated order, spins are opposed in half of the Mn–Mn pairs at 6.00 Å and in all at 8.48 Å. The real crystal's pattern can be another.", "The values leave out spin–orbit coupling.", "The remaining notes are on the crystal's structure and ground state.", "Nearly all the compounds of Ra from which the hull is built are copies of like elements' compounds, so a missing competing phase is likelier than usual.", "In our tests on oxides, the gap in r²SCAN with a U missed measured ones by 0.5 eV on average, and was about as often too wide as too narrow.", "With spin–orbit coupling a gap in r²SCAN+U is usually too narrow, so it needn't be nearer the real one than the gap without.", "r²SCAN+U can choose the wrong magnetic order, or give one to a crystal that really has none."], "structure": {"cell": {"a": 8.485}, "sites": [["Ra", "8c", 0.25, 0.25, 0.25], ["Mn", "4a", 0, 0, 0], ["Th", "4b", 0.5, 0.5, 0.5], ["O", "24e", 0.2297, 0, 0]], "relaxed_in": "r²SCAN+U (U = 1.7 eV on Mn)", "starting_structure": "a guess, made by putting other elements into another crystal's structure, with its cell estimated from like compounds, by learned potentials and a fit to DFT's volumes"}, "values": {"is_altermagnet": false, "largest_spin_moment_within_a_sphere_μB": 2.73}, "ground_state": {"method": "r²SCAN+U", "program": "dft", "energy_above_hull_meV_per_atom": 40, "magnetic_order": "antiferromagnetic"}, "notes_on_the_results": {"notes": ["It isn't an altermagnet, since a translation takes one spin's atoms to the other's, which makes the two spins' bands the same at every k-point. None of the orders that were searched is one."]}}